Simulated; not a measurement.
{"conductor": "Mo (bcc)", "space_group": "Im-3m (229)", "shape": "a free-standing (100) film", "atoms_in_the_bare_cut's_repeat": "Mo15", "nominal_thickness_nm_at_r²SCAN's_lattice": 2.37, "series": ["The (100) films of Mo (bcc)"], "about": "The ballistic conductance counts the channels that are open along the current, with the atoms at rest. It's the most that this perfect periodic structure could pass, with ideal contacts, and isn't a resistivity: a real line conducts far less once it's longer than a mean free path, and roughness can scatter its surface's states most.", "method": "Plane-wave PAW DFT in VASP, in r²SCAN, PBEsol, RPBE and PBEsol+SOC, at 450 eV, with the datasets Mo_pv, about 15 Å of vacuum and no dipole correction. The structure is r²SCAN's, and in PBEsol and RPBE it's scaled evenly to that method's own bulk volume, without being relaxed again. PBEsol+SOC adds spin–orbit coupling to PBEsol's converged potential, without further self-consistency. The self-consistent run, which gives the work function, has a Gaussian smearing of 0.06 eV, and k-points that span 60 Å or more. In its fixed potential we took the bands and their slopes at 120 k-points in r²SCAN. Our own script then continued each level linearly across its cell of that mesh, found the chemical potential at 300 K, and averaged the number of open channels over the electrons' energies. The bulk's values are calculated likewise, along the same direction. The nominal thickness is that of a layer that holds the conductor's atoms at the bulk's mean volume for an atom. The excess energy is at 0 K, over as much of the bulk crystal as its atoms make. 1 fΩ m² is 10⁻¹⁵ Ω m², and one quantum is 77.5 µS.", "structure_found_by": "It's a flat cut through the crystal. It keeps r²SCAN's bulk lattice along its plane, in the shortest repeat. PBEsol relaxed all its atoms, both as cut and from a shaken start with no symmetry. The shaken one ended no lower, to within 6 meV, so r²SCAN then relaxed the other. Longer repeats and other packings weren't searched, so it needn't be the lowest form, and a real film might reconstruct or break up. r²SCAN's relaxation has 0.1 eV of smearing, and k-points that span 40 Å or more. With those it also tried a start with parallel moments and one with mixed signs. No moment of 0.1 μB stayed that lowers the cell by 3 meV, so the final runs start with no spin.", "tests": "Our sums gave free electrons' exact conductance within 1% in one, two and three dimensions, but they can miscount at a node or a small gap, usually upwards, unless the mesh there is very fine. Several metals' bulk conductances are within about 1% of those that a second code, our DFT code, gave by another method, and CoSi's and CuAl2's within 3%. A finer mesh moved most tested bulks' by at most about 1%. In seven films, of Cu, Ru, Mo, NiAl, MoP, CoSi and NbAs, a cutoff of 600 eV, 5 Å more vacuum, denser k-points or a finer mesh for the bands moved r²SCAN's conductance by at most 1.1%, its excess energy by 0.4% and its work function by 0.03 eV (0.7%). ", "lab_check": "The conductance hasn't been checked against measurements. The work functions missed our check, on 24 clean faces of ten elements, in films of 1.5 nm or more, against Derry, Kern and Worth's recommended values (as arXiv:1902.07811 quotes them). On average r²SCAN's were 0.28 eV (5.9%) off, PBEsol's 0.20 eV (4.2%) and RPBE's 0.41 eV (8.7%), mostly too low, where our mark was 5%. Their changes between faces were 38 to 43% off, against a mark of 35%, though about 89% had the right sign.", "results": {"r²SCAN": {"ballistic_conductance_along": {"[001]": {"in_quanta_of_2e2_over_h_per_nm_of_width": 24.4, "per_area_of_the_cross_section_per_fOhm_m2": 0.798, "the_bulk's_per_fOhm_m2": 1.23, "over_the_bulk's": 0.648, "quanta_with_the_chemical_potential_shifted_by_eV": {"-0.2": 22.6, "-0.1": 22.4, "+0.1": 25.1, "+0.2": 28.2}, "conductivity_over_the_bulk's_if_all_states_had_one_lifetime": 0.41}, "[011]": {"in_quanta_of_2e2_over_h_per_nm_of_width": 24.1, "per_area_of_the_cross_section_per_fOhm_m2": 0.791, "the_bulk's_per_fOhm_m2": 1.15, "over_the_bulk's": 0.687, "quanta_with_the_chemical_potential_shifted_by_eV": {"-0.2": 23.4, "-0.1": 22.8, "+0.1": 24.8, "+0.2": 28.1}, "conductivity_over_the_bulk's_if_all_states_had_one_lifetime": 0.41}}, "density_of_states_at_the_chemical_potential_per_eV_and_atom_of_the_conductor": 0.621, "the_bulk's_density_of_states": 0.543, "work_function_eV": 3.78, "excess_energy_eV_per_atom": 0.29, "excess_energy_per_nominal_surface_J_m2": 3.5}, "PBEsol": {"lengths_scaled_by": 0.992, "ballistic_conductance_along": {"[001]": {"in_quanta_of_2e2_over_h_per_nm_of_width": 25.6, "per_area_of_the_cross_section_per_fOhm_m2": 0.844, "the_bulk's_per_fOhm_m2": 1.31, "over_the_bulk's": 0.643, "quanta_with_the_chemical_potential_shifted_by_eV": {"-0.2": 24.4, "-0.1": 24.0, "+0.1": 26.2, "+0.2": 28.4}, "conductivity_over_the_bulk's_if_all_states_had_one_lifetime": 0.42}, "[011]": {"in_quanta_of_2e2_over_h_per_nm_of_width": 25.7, "per_area_of_the_cross_section_per_fOhm_m2": 0.848, "the_bulk's_per_fOhm_m2": 1.23, "over_the_bulk's": 0.687, "quanta_with_the_chemical_potential_shifted_by_eV": {"-0.2": 25.3, "-0.1": 24.8, "+0.1": 26.1, "+0.2": 28.5}, "conductivity_over_the_bulk's_if_all_states_had_one_lifetime": 0.42}}, "density_of_states_at_the_chemical_potential_per_eV_and_atom_of_the_conductor": 0.65, "the_bulk's_density_of_states": 0.584, "work_function_eV": 3.98, "excess_energy_eV_per_atom": 0.292, "excess_energy_per_nominal_surface_J_m2": 3.58}, "RPBE": {"lengths_scaled_by": 1.0062, "ballistic_conductance_along": {"[001]": {"in_quanta_of_2e2_over_h_per_nm_of_width": 24.6, "per_area_of_the_cross_section_per_fOhm_m2": 0.801, "the_bulk's_per_fOhm_m2": 1.25, "over_the_bulk's": 0.642, "quanta_with_the_chemical_potential_shifted_by_eV": {"-0.2": 23.8, "-0.1": 22.6, "+0.1": 25.7, "+0.2": 28.3}, "conductivity_over_the_bulk's_if_all_states_had_one_lifetime": 0.417}, "[011]": {"in_quanta_of_2e2_over_h_per_nm_of_width": 24.7, "per_area_of_the_cross_section_per_fOhm_m2": 0.804, "the_bulk's_per_fOhm_m2": 1.17, "over_the_bulk's": 0.688, "quanta_with_the_chemical_potential_shifted_by_eV": {"-0.2": 24.6, "-0.1": 23.4, "+0.1": 25.5, "+0.2": 28.2}, "conductivity_over_the_bulk's_if_all_states_had_one_lifetime": 0.417}}, "density_of_states_at_the_chemical_potential_per_eV_and_atom_of_the_conductor": 0.673, "the_bulk's_density_of_states": 0.602, "work_function_eV": 3.67, "excess_energy_eV_per_atom": 0.254, "excess_energy_per_nominal_surface_J_m2": 3.03}, "PBEsol+SOC": {"lengths_scaled_by": 0.992, "ballistic_conductance_along": {"[001]": {"in_quanta_of_2e2_over_h_per_nm_of_width": 24.3, "per_area_of_the_cross_section_per_fOhm_m2": 0.801, "the_bulk's_per_fOhm_m2": 1.3, "over_the_bulk's": 0.619, "quanta_with_the_chemical_potential_shifted_by_eV": {"-0.2": 22.9, "-0.1": 22.0, "+0.1": 25.4, "+0.2": 27.6}, "conductivity_over_the_bulk's_if_all_states_had_one_lifetime": 0.399}, "[011]": {"in_quanta_of_2e2_over_h_per_nm_of_width": 24.5, "per_area_of_the_cross_section_per_fOhm_m2": 0.81, "the_bulk's_per_fOhm_m2": 1.22, "over_the_bulk's": 0.662, "quanta_with_the_chemical_potential_shifted_by_eV": {"-0.2": 23.3, "-0.1": 22.5, "+0.1": 25.5, "+0.2": 27.8}, "conductivity_over_the_bulk's_if_all_states_had_one_lifetime": 0.399}}, "density_of_states_at_the_chemical_potential_per_eV_and_atom_of_the_conductor": 0.655, "the_bulk's_density_of_states": 0.583}}, "agreement_on_the_conductance_per_area": {"[001]": {"range_across_methods_as_percent_of_their_mean": 6, "it_is": "below the bulk's in every method"}, "[011]": {"range_across_methods_as_percent_of_their_mean": 7, "it_is": "below the bulk's in every method"}}, "inside_the_film": {"about": "In r²SCAN. The shares of the conductance along [001] weigh each state by its projections on the atoms' spheres, which favour d orbitals.", "layers": 15, "spacings_of_the_top_layers_in_the_bulk_and_here_A": [[1.577, 1.374], [1.577, 1.639], [1.577, 1.538]], "percent_of_the_conductance_by_layer_from_the_top": [["Mo", 16.4], ["Mo", 3.9], ["Mo", 6.9], ["Mo", 4.0], ["Mo", 5.8], ["Mo", 4.5], ["Mo", 6.0], ["Mo", 4.9], ["Mo", 6.0], ["Mo", 4.5], ["Mo", 5.8], ["Mo", 4.0], ["Mo", 6.9], ["Mo", 3.9], ["Mo", 16.4]]}, "structure_in_r²SCAN": {"repeat_A": [[3.1541, 0.0, 0.0], [0.0, 3.1541, 0.0]], "currents'_directions": {"[001]": [1.0, 0.0, 0.0], "[011]": [0.707, -0.707, 0.0]}, "atoms_A": [["Mo", 0.0, 0.0, 7.681], ["Mo", 1.577, 1.577, 9.055], ["Mo", 0.0, 0.0, 10.694], ["Mo", 1.577, 1.577, 12.232], ["Mo", 0.0, 0.0, 13.833], ["Mo", 1.577, 1.577, 15.389], ["Mo", 0.0, 0.0, 16.973], ["Mo", 1.577, 1.577, 18.55], ["Mo", 0.0, 0.0, 20.127], ["Mo", 1.577, 1.577, 21.711], ["Mo", 0.0, 0.0, 23.267], ["Mo", 1.577, 1.577, 24.868], ["Mo", 0.0, 0.0, 26.406], ["Mo", 1.577, 1.577, 28.045], ["Mo", 0.0, 0.0, 29.419]]}, "run_times": ["r²SCAN relaxation of a bulk crystal, in VASP, 2 runs (1 atoms): 13 to 24 s each on 16 vCPUs (AMD EPYC).", "r²SCAN bands of a bulk crystal, in VASP (1 atoms): 185 s on 16 vCPUs (AMD EPYC).", "PBEsol relaxation of a bulk crystal, in VASP, 2 runs (1 atoms): 6 to 12 s each on 16 vCPUs (AMD EPYC).", "PBEsol bands of a bulk crystal, in VASP (1 atoms): 104 s on 16 vCPUs (AMD EPYC).", "RPBE relaxation of a bulk crystal, in VASP, 2 runs (1 atoms): 9 to 10 s each on 16 vCPUs (AMD EPYC).", "RPBE bands of a bulk crystal, in VASP (1 atoms): 79 s on 16 vCPUs (AMD EPYC).", "PBEsol bands with spin–orbit coupling of a bulk crystal, in VASP (1 atoms): 336 s on 16 vCPUs (AMD EPYC).", "PBEsol relaxation of a film, in VASP, 2 runs (15 atoms): 806 to 2,173 s each on 16 vCPUs (AMD EPYC).", "r²SCAN relaxation of a film, in VASP (15 atoms): 1,794 s on 16 vCPUs (AMD EPYC).", "r²SCAN single point of a film, in VASP, 2 runs (15 atoms): 1,403 to 4,156 s each on 16 vCPUs (AMD EPYC).", "r²SCAN bands of a film, in VASP (15 atoms): 2,122 s on 16 vCPUs (AMD EPYC).", "r²SCAN single point of a bulk crystal, in VASP (1 atoms): 25 s on 16 vCPUs (Intel Xeon).", "PBEsol bands of a film, in VASP (15 atoms): 1,344 s on 16 vCPUs (AMD EPYC).", "PBEsol single point of a bulk crystal, in VASP (1 atoms): 27 s on 16 vCPUs (Intel Xeon).", "RPBE bands of a film, in VASP (15 atoms): 1,318 s on 16 vCPUs (AMD EPYC).", "RPBE single point of a bulk crystal, in VASP (1 atoms): 15 s on 16 vCPUs (AMD EPYC).", "PBEsol bands with spin–orbit coupling of a film, in VASP (15 atoms): 3,812 s on 16 vCPUs (AMD EPYC)."]}